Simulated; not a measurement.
{"formula": "Sr2GaGeAs", "space_group": "P2_1/m", "property": "Bader charges", "method": {"name": "r²SCAN+rVV10, with Bader's analysis of the density", "program": "our DFT code", "known_error": "In our tests on over 100 crystals, our DFT code's and VASP's mean charges of an element differed by 0.01 e in the median, and by about 0.3 e at most, in perchlorates, where our DFT code's match a calculation with all the electrons."}, "notes": ["A Bader charge is not an oxidation state: in a salt it's usually smaller, and in an alloy it also counts how the atoms share the space.", "Our own script averages the atoms' charges, and gives any maximum of the density on a bond between two like atoms of a non-metal or metalloid to those atoms.", "Electrons between the atoms, as in an electride, count as an atom's unless the density has a maximum there."], "caution": "The crystal's structure or ground state is in some doubt; see the notes after the results.", "values": {"mean_charges_e": {"Sr": 1.41, "Ga": 0.01, "Ge": -1.25, "As": -1.57}, "mean_basin_volumes_Å3": {"Sr": 21.3, "Ga": 24.0, "Ge": 41.6, "As": 36.9}}, "structure": {"cell": {"a": 7.561, "b": 4.265, "c": 9.433, "beta": 107.35}, "sites": [["Sr", "2e", 0.185, 0.25, 0.4066], ["Sr", "2e", 0.2354, 0.25, 0.9636], ["Ga", "2e", 0.4981, 0.25, 0.7321], ["Ge", "2e", 0.688, 0.25, 0.3013], ["As", "2e", 0.8257, 0.25, 0.8232]], "relaxed_in": "r²SCAN+rVV10", "starting_structure": "a calculated one from the Alexandria database"}, "ground_state": {"method": "r²SCAN+rVV10", "program": "our DFT code", "energy_above_hull_meV_per_atom": 88, "magnetic_order": "none"}, "notes_on_the_results": {"notes": ["The remaining notes are on the crystal's structure and ground state.", "The ground state's bands, in r²SCAN+rVV10, touch or overlap only slightly, and that functional can close a real gap."]}, "run_times": {"this_property": ["Our DFT code, r²SCAN+rVV10 single point with Bader charges (10 atoms, 140 k-points): 12 s on 16 vCPUs (AMD EPYC)."]}}